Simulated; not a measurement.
{"formula": "Ba8BiSb3At4", "space_group": "R-3m", "property": "electric field gradients and quadrupole couplings", "method": {"name": "r²SCAN+rVV10", "program": "dft", "known_error": "In our tests on 74 crystals, 83 quadrupole couplings of various elements lay typically 10% from the measured ones, and within 25% four times in five, though small ones can be far off."}, "notes": ["The gradients are for atoms at rest. Vzz is the tensor's principal value of largest size. A coupling is the size of eQVzz/h, for the isotope's tabulated quadrupole moment Q (Stone, IAEA, INDC(NDS)-0833, 2021, and for Bi arXiv:2503.19488). A site's number counts its element's sites in the structure's order. The gradients are calculated with harder PAW data than usual, which can change the gradients at elements other than Bi by about a tenth.", "Spin–orbit coupling is left out, which can move the gradients at and beside Bi, Sb and At. In our tests it moved some heavy elements' by next to nothing, and Bi's in Bi₂Se₃ by over half.", "The remaining notes are on the crystal's structure and ground state.", "Nearly all the compounds of At from which the hull is built are copies of like elements' compounds, so a missing competing phase is likelier than usual.", "Spin–orbit coupling, left out unless a result names it, is strong in At. In our r²SCAN tests it raised four astatides' formation energies by 0.2 eV per At atom, lowered KAtF₄'s by as much, and narrowed the astatides' gaps by up to 0.9 eV.", "The ground state's two gaps alone don't show whether spin–orbit coupling has inverted the bands.", "Without spin–orbit coupling, the gap in r²SCAN+rVV10 of a compound of Pb, Bi or Po can be far wider than the real one, as it is in PbTe and Bi₂Te₃.", "With spin–orbit coupling a gap in r²SCAN+rVV10 is usually too narrow, unless the bands are inverted, so it needn't be nearer the real one than the gap without."], "values": {"sites": {"Ba1": {"Vzz_1e21_V_per_m2": 3.9, "asymmetry": 0.0, "isotope": "137Ba", "quadrupole_coupling_size_MHz": 22.2, "highest_NQR_line_MHz": 11.1}, "Ba2": {"Vzz_1e21_V_per_m2": 3.8, "asymmetry": 0.17, "isotope": "137Ba", "quadrupole_coupling_size_MHz": 21.7, "highest_NQR_line_MHz": 10.9}, "Bi": {"Vzz_1e21_V_per_m2": 11.1, "asymmetry": 0.0, "Vzz_axis": "along c", "isotope": "209Bi", "quadrupole_coupling_size_MHz": 113, "highest_NQR_line_MHz": 18.8}, "Sb": {"Vzz_1e21_V_per_m2": 4.81, "asymmetry": 0.07, "isotope": "121Sb", "quadrupole_coupling_size_MHz": 63.2, "highest_NQR_line_MHz": 18.9}, "At1": {"Vzz_1e21_V_per_m2": -6.33, "asymmetry": 0.0}, "At2": {"Vzz_1e21_V_per_m2": -7.34, "asymmetry": 0.18}}}, "structure": {"cell": {"a": 10.174, "c": 25.07}, "sites": [["Ba", "6c", 0, 0, 0.2623], ["Ba", "18h", 0.1655, 0.8345, 0.5952], ["Bi", "3a", 0, 0, 0], ["Sb", "9e", 0.5, 0, 0], ["At", "3b", 0, 0, 0.5], ["At", "9d", 0.5, 0, 0.5]], "relaxed_in": "r²SCAN+rVV10", "starting_structure": "a guess, made by putting other elements into another crystal's structure, with its cell estimated from like compounds, by learned potentials and a fit to DFT's volumes"}, "ground_state": {"method": "r²SCAN+rVV10", "program": "dft", "energy_above_hull_meV_per_atom": 0, "magnetic_order": "none"}, "notes_on_the_results": {"notes": ["By Löwdin's projections, Bi's p orbital along the axis of Vzz holds 1.36 electrons, and the two across it 1.33 each on average. These counts move charge from anions to cations, so they compare only between sites with like neighbours, and to about 0.03 electron. In our tests an imbalance of under 0.2 electron followed the gradient poorly."]}, "run_times": {"this_property": ["r²SCAN+rVV10 single point with electric field gradients (16 atoms, 4×4×4 k-mesh, 800 eV cutoff): 60 s on 16 vCPUs (Intel Xeon).", "r²SCAN+rVV10 single point (16 atoms, 4×4×4 k-mesh): 41 s on 16 vCPUs (Intel Xeon).", "Together these used 27 vCPU-minutes."]}}